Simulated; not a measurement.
{"formula": "Sr3CaSn12", "space_group": "P4/mmm", "property": "Bader charges", "method": {"name": "r²SCAN, with Bader's analysis of the density", "program": "our DFT code", "known_error": "In our tests on over 100 crystals, our DFT code's and VASP's mean charges of an element differed by 0.01 e in the median, and by about 0.3 e at most, in perchlorates, where our DFT code's match a calculation with all the electrons."}, "notes": ["A Bader charge is not an oxidation state: in a salt it's usually smaller, and in an alloy it also counts how the atoms share the space.", "Our own script averages the atoms' charges, and gives any maximum of the density on a bond between two like atoms of a non-metal or metalloid to those atoms.", "Electrons between the atoms, as in an electride, count as an atom's unless the density has a maximum there.", "The values leave out spin–orbit coupling.", "The remaining notes are on the crystal's structure and ground state.", "r²SCAN puts grey tin, the reference for Sn, about 0.1 eV per atom too far below white tin, the metal (against the real difference in Mehl et al., arXiv:2010.07168). So a metal's formation energy can be about 0.1 eV too high for each Sn atom, as our fit to measured intermetallics also finds, with a wide scatter. That changes its energy above the hull only where elemental Sn is a competing phase."], "values": {"mean_charges_e": {"Sr": 1.28, "Ca": 1.33, "Sn": -0.43}, "mean_basin_volumes_Å3": {"Sr": 18.8, "Ca": 14.6, "Sn": 31.4}}, "structure": {"cell": {"a": 4.817, "c": 19.297}, "sites": [["Sr", "1a", 0, 0, 0], ["Sr", "2g", 0, 0, 0.2528], ["Ca", "1b", 0, 0, 0.5], ["Sn", "1c", 0.5, 0.5, 0], ["Sn", "1d", 0.5, 0.5, 0.5], ["Sn", "2h", 0.5, 0.5, 0.2524], ["Sn", "4i", 0, 0.5, 0.1264], ["Sn", "4i", 0, 0.5, 0.3794]], "relaxed_in": "r²SCAN", "starting_structure": "a calculated one from the Alexandria database"}, "ground_state": {"method": "r²SCAN", "program": "our DFT code", "energy_above_hull_meV_per_atom": 75, "magnetic_order": "none"}, "run_times": {"this_property": ["Our DFT code, r²SCAN single point with Bader charges (16 atoms, 484 k-points): 20 s on 16 vCPUs (AMD EPYC)."]}}